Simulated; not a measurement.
{"what": "Modifying a surface, as before an etch: added HF, on bare bixbyite Y₂O₃(111)", "coverage": "6 HF molecules in the cell, which is 3.1 per nm², or 6 for each (1×1) cell of the unreconstructed face", "series": "The coverage changes, through 1, 3, 6, 9, 12 and 18 in the cell.", "method": "Plane-wave PAW DFT in our DFT code, with a smooth cutoff centred on 570 eV, a Γ-centred 2×2 mesh, a dipole correction, and Gaussian smearing of 0.02 eV, extrapolated to zero. Slabs and gases were relaxed in r²SCAN+rVV10. RPBE, rev-vdW-DF2 and HSE06 are single points on the r²SCAN+rVV10 structures and lattice, and of those only rev-vdW-DF2 has dispersion. The cell keeps the untreated lattice, so a modified layer can be strained. Energies have no zero-point, thermal or spin–orbit terms, and none is a barrier. Each slab's energy had a search for lower electronic states, spin-polarised ones included (a lighter one in HSE06). Each gas is the lowest of a few shapes, in each functional's own lowest spin, which needn't be the measured ground state.", "starting_surface": "Y₄₈O₇₂, over 194.0 Å². The slab was cut from the bulk crystal, with 3 trilayers, of which the lowest is held. Its back is bare and relaxed.", "search": "Basin hopping with short anneals, on the learned potentials PET-MAD-XS and PET-MAD-S (1.6), which have no spin, tried 11,391 structures, with the added atoms on the surface, in its bonds and beneath it. From the lowest, 200 more were tried on another learned potential. The lowest structures with other added elements were also tried here, first on a learned potential. The surface's own atoms could move, but none was added or lost. A structure didn't count if a molecule had come off (but for a hydride that hydrogen bonds hold), if two like added atoms had bonded, if one lay among the held atoms, or if it stood over 6 Å above the starting top. DFT calculated 19 of them and relaxed 15, with PET-MAD-S choosing the optimiser's steps. The lowest in this cell needn't be the real surface's form, nor one that it can reach.", "known_errors": "This surface's values haven't been checked against measurements. On elemental metals, r²SCAN+rVV10 overbound 14 measured adatoms by a mean 12% of their bonds (0.41 eV), and RPBE erred by 5%. Against nine measured enthalpies of reactions among main-group gases, the bare electronic energies were off by a mean 2% (0.16 eV) in r²SCAN+rVV10, 8% in RPBE, 5% in rev-vdW-DF2 and 2% in HSE06. Against four of tungsten's fluorides, which also lack spin–orbit coupling, r²SCAN+rVV10 overbound by a mean 7% (0.9 eV). Removal energies haven't been checked against measurements, and aren't etch rates. They can jump by several eV between coverages, with how well the hole heals. Of about 1,600 whose remaining atoms another calculation also reached, a fifth were over 10% lower with the rest in its lowest known form. RPBE's removal energies can be far below the others'. In one test each on Si, TiN and HfO₂, relaxing the slabs in RPBE at its own volume raised them by 1, 5 and 19% (up to 0.65 eV), which closed under a fifth of that difference. A second search, twice as hard and from another seed, ended over 0.05 eV a cell above or below the first in 3 of 78 plain overlayers, and in 33 of 76 rebuilt layers. Those 33 differed by a median 3% of the mean reaction energy (0.04 eV), and four by over 10%. On the same structures and one k-point, VASP differed from our DFT code by a mean 0.7% in both 173 reaction energies (0.01 eV) and 100 removal energies (0.03 eV). Lower structures can still have been missed. A rebuilt layer's shift of levels depends on the structure that its search ended in, which all the methods share. In 76 such layers a second search moved it by a mean 22% (0.24 eV) in r²SCAN+rVV10, and by up to 2 eV, with a change of sign. It moved 78 plain overlayers' shifts by a mean 4%, and seven of those by 0.05 to 0.5 eV.", "lowest_structure_in_r²SCAN+rVV10": "Back bonds broken in the cell: 0. Added atoms that lie beneath a neighbour, other than H on N, O or a halogen: 2. Still whole: 0 of the 6 HF.", "reaction_energies_eV (negative is downhill)": [{"reaction": "HF(g) → HF(surface, split or whole)", "mean_from_the_starting_surface": {"r²SCAN+rVV10": -2.68, "RPBE": -1.99, "rev-vdW-DF2": -2.41, "HSE06": -2.38}, "methods_on_its_sign": "they agree", "mean_from_3_to_6_in_the_cell": {"r²SCAN+rVV10": -2.38, "RPBE": -1.57, "rev-vdW-DF2": -2.09, "HSE06": -2.05}}], "taking_off_an_atom": {"about": "The energy to take one atom of the surface into the gas, alone or with ligands from within 5 Å. PET-MAD-S ranked up to 12 unlike atoms that have enough within that reach, mostly with only their own and the nearest others, and DFT relaxed what the easiest of those left behind. That had no further search, so each value is an upper bound on its reaction's energy in this cell. A lone atom was taken from a modified site. Bonds and moves are net changes, since a like atom can drop into the hole. Only these products were tried.", "from_this_surface": [{"leaves_as": "YF₃(g)", "its_unpaired_electrons_in_r²SCAN+rVV10": 0, "energy_eV": {"r²SCAN+rVV10": 7.41, "RPBE": 4.4, "rev-vdW-DF2": 6.49, "HSE06": 6.0}, "methods_on_the_sign": "they agree", "bonds_cut": {"Y–O": 5, "Y–F": 9}, "its_ligands": "It had 1 of its 3 ligands, and took 2 from other atoms.", "atoms_tried": 6, "largest_move_of_the_rest_Å": 1.94}, {"leaves_as": "H₂O(g)", "its_unpaired_electrons_in_r²SCAN+rVV10": 0, "energy_eV": {"r²SCAN+rVV10": 1.75, "RPBE": 0.84, "rev-vdW-DF2": 1.47, "HSE06": 1.35}, "methods_on_the_sign": "they agree", "bonds_cut": {"Y–O": 3, "O–H": 1}, "net_bonds_gained_by_the_rest": {"Y–F": -1}, "its_ligands": "It had 1 of its 2 ligands, and took 1 from other atoms.", "atoms_tried": 12, "largest_move_of_the_rest_Å": 2.25}]}, "the_modified_layer": {"about": "All in r²SCAN+rVV10, as means over each group. For the surface's own atoms, two numbers are the values before and after the modification. Bonds are judged by distance. A back bond joins two of the starting surface's atoms, other than H and terminal groups, and counts as broken once it's 25% longer or another atom has gone into it. ICOHP (more negative for a stronger covalent bond, and not a bond energy) and the bond order ICOBI come from our DFT code's own, still provisional projection, and compare only between bonds of the same elements. Bader's charges are left out where their basins are in doubt. Löwdin's depend on the projection, and show only trends. An H on an anion can lie near enough to Y to count as bonded to it, here and in the removals, which is only a contact.", "added_atoms": [{"atoms": "3 F, bonded to 2 Y", "height_over_those_Å": 1.23, "Bader_charge_e": -0.85, "Löwdin_charge_e": -0.56, "F–Y": {"length_Å": 2.327, "range_Å": [2.3, 2.37], "ICOHP_eV": -2.92, "ICOBI": 0.32}}, {"atoms": "2 F, bonded to 4 Y, with at least one of those over 0.6 Å above it", "height_over_those_Å": 0.11, "Bader_charge_e": -0.84, "Löwdin_charge_e": -0.45, "F–Y": {"length_Å": 2.366, "range_Å": [2.25, 2.56], "ICOHP_eV": -2.24, "ICOBI": 0.21}}, {"atoms": "1 F, bonded to 3 Y", "height_over_those_Å": 1.12, "Bader_charge_e": -0.86, "Löwdin_charge_e": -0.54, "F–Y": {"length_Å": 2.441, "ICOHP_eV": -2.21, "ICOBI": 0.24}}, {"atoms": "6 H, bonded to 1 O", "height_over_those_Å": 0.92, "Bader_charge_e": 0.56, "Löwdin_charge_e": 0.39, "H–O": {"length_Å": 0.962, "ICOHP_eV": -9.37, "ICOBI": 0.83}}], "lowest_and_highest_added_atom_over_the_starting_top_Å": [-3.39, 1.2], "mean_distance_to_the_nearest_like_added_atom_Å": {"F": 4.5, "H": 3.43}, "the_surface's_atoms": [{"atoms": "6 O, bonded to 1 H of the added atoms", "rise_Å": 0.35, "Bader_charge_e": [-1.45, -1.36], "change_of_Löwdin_charge_e": -0.02, "back_bonds_an_atom": {"before": 3.0, "kept": 3.0}, "kept_back_bonds": {"to": "Y", "length_Å": [2.198, 2.458], "ICOHP_eV": [-4.45, -2.5], "ICOBI": [0.615, 0.309]}}, {"atoms": "15 Y, bonded to 1 F of the added atoms", "rise_Å": 0.05, "Bader_charge_e": [2.19, 2.25], "change_of_Löwdin_charge_e": 0.07, "back_bonds_an_atom": {"before": 5.4, "kept": 5.4}, "kept_back_bonds": {"to": "O", "length_Å": [2.258, 2.309], "ICOHP_eV": [-3.81, -3.43], "ICOBI": [0.515, 0.454]}}, {"atoms": "1 Y, bonded to 2 F of the added atoms", "rise_Å": 0.04, "Bader_charge_e": [2.19, 2.28], "change_of_Löwdin_charge_e": 0.09, "back_bonds_an_atom": {"before": 5.0, "kept": 5.0}, "kept_back_bonds": {"to": "O", "length_Å": [2.242, 2.332], "ICOHP_eV": [-3.99, -3.24], "ICOBI": [0.549, 0.432]}}], "broken_back_bonds_in_the_cell": 0}, "levels_eV": {"about": "The edges are the highest filled and lowest empty levels on the mesh, from the vacuum over the top face. The whole slab's are often states of its untreated back, so the upper half's take only levels with a third or more of their weight above about the starting slab's middle, and can jump by 1 eV or more as a level crosses that share. They are a thin slab's, which may be surface states, and aren't the bulk's ionisation energy or electron affinity.", "edges": {"r²SCAN+rVV10": {"before": {"whole_slab": [-5.7, -2.19], "upper_half": [-5.7, -2.19]}, "after": {"whole_slab": [-4.94, -1.4], "upper_half": [-5.57, -1.11]}}, "HSE06": {"before": {"whole_slab": [-6.37, -1.99], "upper_half": [-6.37, -1.99]}, "after": {"whole_slab": [-5.59, -1.21], "upper_half": [-6.24, -1.21]}}}, "rise_of_the_vacuum_level_over_the_held_atoms'_potential": {"r²SCAN+rVV10": -0.76, "RPBE": -0.69, "rev-vdW-DF2": -0.76, "HSE06": -0.77}}, "other_structures": {"others_that_r²SCAN+rVV10_relaxed_to_within_0.01_to_0.2_eV_a_cell": 6, "some_with_other_sites_or_bonds (which needn't be the next lowest)": [{"r²SCAN+rVV10_energy_above_this_one_eV_a_cell": 0.08, "added_atoms": "6 H bonded to 1 O; 4 F bonded to 3 Y; 2 F bonded to 4 Y, with at least one of those over 0.6 Å above it. Broken bonds of the surface's own: 1. New ones: 2."}, {"r²SCAN+rVV10_energy_above_this_one_eV_a_cell": 1.13, "added_atoms": "6 H bonded to 1 O; 3 F bonded to 3 Y; 2 F bonded to 2 Y; 1 F bonded to 1 Y. Broken bonds of the surface's own: 0."}]}, "structure": {"about": "Relaxed in r²SCAN+rVV10, in Cartesian Å, and without its 34 deepest atoms.", "cell": [[14.966, 0.0, 0.0], [-7.483, 12.961, 0.0], [0.0, 0.0, 28.0]], "added": ["H 11.40 2.34 11.24", "H -5.72 12.19 11.14", "H 6.00 11.80 11.13", "H -1.89 5.29 11.04", "H 4.15 1.67 11.00", "H 4.37 8.38 10.77", "F -4.27 8.36 10.43", "F 2.13 5.09 10.43", "F 1.93 12.15 10.37", "F -0.02 8.66 10.02", "F 11.28 4.16 8.44", "F -0.01 0.04 6.64"], "others": ["O 11.29 2.18 10.30", "O -5.75 11.95 10.21", "O 5.76 11.89 10.20", "O 3.86 1.93 10.12", "O -1.93 5.30 10.08", "O -0.09 2.03 9.96", "O 4.02 8.47 9.88", "O 7.20 8.62 9.85", "O 9.20 5.27 9.71", "O 5.66 5.44 9.59", "O -1.91 12.17 9.58", "O 7.35 2.25 9.57", "Y 1.74 3.08 9.33", "Y 9.16 9.64 9.30", "Y 11.27 0.02 9.29", "Y 7.56 6.56 9.17", "Y 9.34 3.13 9.16", "Y 5.49 3.34 9.14", "Y 7.59 0.01 9.09", "Y 3.61 6.21 9.07", "Y 11.05 6.49 9.03", "Y -1.70 3.14 8.91", "Y 1.98 9.55 8.90", "Y -0.24 6.54 8.90", "Y -1.77 9.97 8.90", "Y -0.01 0.11 8.90", "Y 5.70 9.89 8.89", "Y -3.87 12.74 8.88", "O 1.77 7.35 8.53", "O -2.08 7.74 8.53", "O 0.29 10.81 8.49", "O 3.71 10.99 8.36", "O 0.19 4.31 8.33", "O -4.00 10.58 8.33", "O 9.61 0.95 8.30", "O 3.45 4.12 8.28", "O 9.38 7.77 8.23", "O 1.89 1.15 8.14", "O 12.93 0.99 8.13", "O 7.59 10.83 8.12", "O 5.79 3.21 7.01", "O 7.33 6.31 7.00", "O 9.16 3.39 7.00", "O 3.98 6.65 6.91", "O 7.20 0.11 6.87", "O 11.27 6.22 6.78", "O 5.47 9.45 6.73", "O -3.44 12.93 6.71", "O -1.71 9.92 6.68", "O 1.95 9.48 6.68", "O -0.24 6.58 6.67", "O -1.93 3.45 6.64", "Y -2.15 7.73 6.21", "Y 1.87 7.26 6.21", "Y 0.27 10.95 6.21", "Y 9.12 1.21 6.17", "Y 3.94 4.43 6.15", "Y 9.35 7.29 6.11", "Y 3.70 10.78 6.02", "Y -3.72 10.75 6.02", "Y 0.01 4.38 6.01", "Y 7.46 4.31 5.92", "Y 11.02 4.17 5.89", "Y 2.07 0.87 5.88", "Y 7.21 10.75 5.87", "Y 13.18 1.36 5.86", "Y 5.81 7.44 5.81", "Y 5.60 1.30 5.80", "O 5.40 12.11 5.43", "O -5.73 11.58 5.43", "O 0.36 2.23 5.42", "O 2.04 12.12 5.38", "O 2.02 5.15 5.36", "O -4.06 8.67 5.34", "O 11.02 1.91 5.23", "O 3.63 2.43 5.21", "O 7.77 8.60 5.21", "O 9.20 5.37 4.95", "O 5.64 5.27 4.95", "O 7.54 2.26 4.94", "O -0.06 10.62 4.08", "O 1.74 7.69 4.08", "O -1.70 7.60 4.08", "O -0.35 4.38 3.81", "O 3.86 10.46 3.81", "O -3.51 11.07 3.80"]}, "run_times": ["r²SCAN+rVV10 relaxation of the starting surface in our DFT code, with other functionals' single points (120 atoms): 1,367 s on 16 vCPUs (Intel Xeon).", "r²SCAN+rVV10 relaxations of a gas in our DFT code, with other functionals' single points, 3 runs (2 to 4 atoms): 286 to 1,851 s each on 8 vCPUs (AMD EPYC, Intel Xeon).", "relaxations with the treatment undone, on the learned potential PET-MAD-S (1.6): 185 s on 16 vCPUs (Intel Xeon).", "HSE06 single points in our DFT code, from r²SCAN+rVV10's states (120 atoms): 60 s on one H200.", "basin hopping on the learned potentials PET-MAD-XS and PET-MAD-S (1.6), 2 runs (132 atoms): 2,150 to 4,067 s each on 16 vCPUs (AMD EPYC).", "random changes to structures, with no calculation: 11 s on 4 vCPUs (AMD EPYC).", "relaxations with a learned potential, and not DFT, 2 runs (132 atoms): 2 to 25 s each on one shared H100.", "r²SCAN+rVV10 relaxations of a coverage's candidates in our DFT code, with other functionals' single points (132 atoms): 7,975 s on 16 vCPUs (AMD EPYC 9755).", "r²SCAN+rVV10 relaxations of the surfaces that products leave behind, in our DFT code, with other functionals' single points (128 atoms): 3,977 s on 16 vCPUs (Intel Xeon).", "HSE06 single points in our DFT code, from r²SCAN+rVV10's states (132 atoms): 8,740 s on 32 vCPUs (AMD EPYC 9755)."]}